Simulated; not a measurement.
{"formula": "CaZrO3", "space_group": "Pm-3m", "property": "relaxed structure and ground state", "method": {"name": "optB86b-vdW", "program": "VASP 6.6.1", "in_general": "The crystal is relaxed with density functional theory in VASP, a plane-wave PAW code, using optB86b-vdW, a nonlocal van der Waals functional, with spin. DFT starts from a learned potential's guess (PET-MAD or PET-OMat) where that lies near the starting structure, and from the starting structure too where the guess goes far. A few collinear magnetic orders are tried wherever a moment survives, and the relaxation keeps the starting symmetry unless such an order lowers it. All this is at 0 K, for perfectly ordered crystals, without zero-point energy, spin–orbit coupling or a Hubbard U. VASP gives the energies, forces and stresses, and our own optimiser moves the atoms and the cell, with the stress corrected for the finite cutoff."}, "values": {"volume_Å3_per_atom": 13.92, "density_g_per_cm3": 4.28, "formation_energy_eV_per_atom": -3.323, "band_gap_eV": 3.35, "least_direct_gap_eV": 3.66, "magnetic_order": "none"}, "structure": {"cell": {"a": 4.114}, "sites": [["Ca", "1a", 0, 0, 0], ["Zr", "1b", 0.5, 0.5, 0.5], ["O", "3c", 0, 0.5, 0.5]], "relaxed_in": "optB86b-vdW", "starting_structure": "a calculated one from the Materials Project", "before_relaxation": {"space_group": "Pm-3m", "cell": {"a": 4.137}, "sites": [["Ca", "1a", 0, 0, 0], ["Zr", "1b", 0.5, 0.5, 0.5], ["O", "3c", 0, 0.5, 0.5]]}}, "notes_on_the_results": {"notes": ["Relaxed CaZrO₃: space group Pm-3m, 5 atoms in the primitive cell, 13.92 Å³ per atom, 4.28 g/cm³", "Neighbours: Ca has 12 O at 2.91 Å [CaO₁₂ cuboctahedron]. Zr has 6 O at 2.06 Å [ZrO₆ octahedron]. O has 2 Zr at 2.06 Å (180° apart) and 4 Ca at 2.91 Å. The shortest Ca–Zr distance is 3.56 Å.", "Formation energy: −3.323 eV per atom, from fcc Ca (space group Fm-3m), hcp Zr (space group P6_3/mmc) and O₂ molecules.", "Magnetism: no moments survive from a start with parallel spins.", "Band gap (optB86b-vdW): 3.35 eV, indirect, from R to Γ. The least direct gap is 3.66 eV, at Γ."], "on_the_method": {"caveats": ["At room temperature the crystal is orthorhombic, so a measurement may be of that form and not of this one."]}}, "run_times": {"this_calculation": ["The learned potential PET-MAD, first guess at the structure, which DFT may not use (5 atoms): 21 s on 4 vCPUs (AMD EPYC).", "VASP, optB86b-vdW single point, 2 runs (5 atoms): 15 s (5×5×5 k-mesh, spin-polarised, light settings) and 22 s (250 k-points) on 16 vCPUs (AMD EPYC).", "The learned potential PET-OMat, finite-difference Hessian to precondition DFT's relaxation (5 atoms): 8 s on 4 vCPUs (Intel Xeon).", "VASP, optB86b-vdW relaxation (5 atoms, 5×5×5 k-mesh, 3 steps): 27 s on 16 vCPUs (Intel Xeon).", "VASP, optB86b-vdW single point with band energies (5 atoms, 128 k-points, bands at 52 k-points): 25 s on 16 vCPUs (Intel Xeon).", "Together these used 26 vCPU-minutes."]}}